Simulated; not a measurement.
{"formula": "Ca2MgO2Br2", "space_group": "I4/mmm", "property": "effective masses", "method": {"name": "r²SCAN+rVV10 without spin–orbit coupling or phonons, as the bare bands' conductivity masses, averaged over each edge's carriers at 300 K", "program": "The DFT code and BoltzTraP2 26.3.1", "known_error": "In our tests against HSE06 with spin–orbit coupling, r²SCAN's mean masses were 8% off for the electrons of 12 semiconductors and 13% off for the holes of nine, which were mostly too light."}, "notes": ["A carrier's mass is the harmonic mean over directions.", "The distance to the next band is the least at one k-point, among the states within 0.1 eV of the edge.", "Values are capped at 50 mₑ. A heavier mass is only rough, and the interpolation's noise can make it far too light.", "Coordinates of k are in the reciprocal axes of the conventional cell.", "The remaining notes are on the crystal's structure and ground state.", "The gap in r²SCAN+rVV10 is typically 20 to 30% too narrow, by our tests."], "caution": "Some of these results are doubtful; see the notes after them.", "structure": {"cell": {"a": 3.944, "c": 16.489}, "sites": [["Ca", "4e", 0, 0, 0.4099], ["Mg", "2a", 0, 0, 0], ["O", "4c", 0, 0.5, 0], ["Br", "4e", 0, 0, 0.1716]], "relaxed_in": "r²SCAN+rVV10", "starting_structure": "a calculated one from the Alexandria database"}, "values": {"electron_mass_mₑ": 0.82, "electron_masses_by_direction_mₑ": {"in the ab plane": 1.1, "along c": 0.52}, "electron_density_of_states_mass_mₑ": 0.82, "effective_density_of_conduction_states_at_300_K_per_cm3": 1.9e+19, "conduction_bottom_at": "zone-boundary point k = (0, 0, 1)", "distance_to_the_next_conduction_band_eV": 0.29, "hole_mass_mₑ": 1.6, "hole_masses_by_direction_mₑ": {"in the ab plane": 1.1, "along c": "over 50"}, "hole_density_of_states_mass_mₑ": 3.1, "effective_density_of_valence_states_at_300_K_per_cm3": 1.3e+20, "valence_top_at": "zone-boundary point k = (0.5, 0.5, 0.5)", "distance_to_the_next_valence_band_eV": 0.47}, "ground_state": {"method": "r²SCAN+rVV10", "program": "dft", "energy_above_hull_meV_per_atom": 64, "magnetic_order": "none"}, "notes_on_the_results": {"notes": ["Holes, whose edge lies at the zone-boundary point k = (0.5, 0.5, 0.5): 1.09 mₑ in the ab plane and over 14000 along c, with a harmonic mean of 1.63. Their density-of-states mass, with all bands and valleys, is 3.07 mₑ. At the edge's own wavevector, the next band lies 0.49 eV lower. Among the states within 0.1 eV of the edge, that vertical distance falls to about 0.47 eV.", "HSE06 puts the conduction bottom at Γ, so the electrons' masses may differ from these."]}, "run_times": {"this_property": ["r²SCAN+rVV10 single point with band energies, 2 runs (7 atoms, 64 k-points): 6 s (bands at 1 k-point) and 11 s (bands at 60 k-points) on 4 vCPUs (Intel Xeon).", "r²SCAN+rVV10 single point with band energies, 4 runs (7 atoms, 64 k-points): from 7 s (bands at 237 k-points) to 15 s (bands at 262 k-points) on 16 vCPUs (Intel Xeon), summing to 40 s.", "BoltzTraP2, band interpolation and Boltzmann transport (7 atoms, 5 bands, 519 irreducible k-points): 5 s on 4 vCPUs (Intel Xeon).", "Together these used 12 vCPU-minutes."]}}